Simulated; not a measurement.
{"formula": "Pr2OSe2", "space_group": "P2_1/c", "property": "elastic stiffness", "method": {"name": "r²SCAN, from the stresses under strains of about 1% with the atoms relaxed, at 0 K", "program": "our DFT code", "known_error": "In our tests of r²SCAN on semiconductors and insulators without moments, the bulk modulus was typically 6% from the measured one (167 crystals), and the shear modulus 4%, mostly too high (57)."}, "notes": ["The constants are the independent ones, in Voigt's notation, with x along a and y in the plane of a and b.", "The first three moduli are a polycrystal's, as Hill's means of Reuss's and Voigt's bounds, and they give the sound speeds and the Debye temperature. The hydrostatic bulk modulus is a single crystal's, in the limit of zero pressure. The minimum conductivity is Cahill's estimate of what vibrations alone would carry in the same solid fully disordered, at high temperature, and isn't the crystal's.", "An elastically stable crystal can still have unstable vibrations.", "With 4f held in the core, any softening from those electrons' order or their response to a strain is left out. In our tests on 19 such crystals of trivalent lanthanides, eight of them elements, the bulk modulus was typically 4% from the measured one.", "The remaining notes are on the crystal's structure and ground state.", "Pr is calculated as trivalent, with its 4f electrons held in the core, so their moment and levels are left out. Its PAW file is pslibrary's, regenerated with an added f projector that was set by agreement with VASP.", "Pr's filled 4f level can really lie above the anions' bands, and narrow the gap greatly.", "The gap in r²SCAN is usually too narrow, unless a real 4f level lies inside it."], "caution": "The crystal's structure or ground state is in some doubt; see the notes after the results.", "structure": {"cell": {"a": 8.928, "b": 7.396, "c": 7.4, "beta": 99.73}, "sites": [["Pr", "4e", 0.0752, 0.1467, 0.3259], ["Pr", "4e", 0.3574, 0.5526, 0.2465], ["O", "4e", 0.1142, 0.0852, 0.6495], ["Se", "4e", 0.1793, 0.6305, 0.5685], ["Se", "4e", 0.4222, 0.2223, 0.471]], "relaxed_in": "r²SCAN", "starting_structure": "a measured one from the Crystallography Open Database"}, "values": {"bulk_modulus_GPa": 77.4, "shear_modulus_GPa": 35.2, "young_modulus_GPa": 91.6, "poisson_ratio": 0.3, "elastically_stable": true, "elastic_constants_GPa": {"C11": 120, "C12": 59.7, "C13": 45.6, "C22": 117, "C23": 64.2, "C33": 129, "C44": 39.2, "C55": 31.0, "C66": 44.7, "C15": -9.5, "C25": -3.5, "C35": -6.3, "C46": -1.4}, "density_g_per_cm3": 6.29, "hydrostatic_bulk_modulus_GPa": 76.5, "bulk_modulus_bounds_GPa": [76.5, 78.3], "shear_modulus_bounds_GPa": [34.3, 36.0], "universal_anisotropy_index": 0.28, "bulk_over_shear_modulus": 2.2, "young_moduli_along_x_y_z_GPa": [86.0, 71.3, 91.2], "linear_compressibilities_along_x_y_z_per_TPa": [5.1, 3.71, 4.25], "longitudinal_sound_speed_km_per_s": 4.45, "transverse_sound_speed_km_per_s": 2.37, "mean_sound_speed_km_per_s": 2.64, "debye_temperature_K": 272, "minimum_lattice_thermal_conductivity_W_per_m_K": 0.61}, "ground_state": {"method": "r²SCAN", "program": "our DFT code", "energy_above_hull_meV_per_atom": 5, "magnetic_order_without_4f_moments": "none"}, "notes_on_the_results": {"notes": ["The remaining notes are on the crystal's structure and ground state.", "Learned potentials relaxed some other structures of this formula and put them higher, and DFT didn't calculate them, so one may still be lower."]}, "run_times": {"this_property": ["Our DFT code, r²SCAN relaxation in a fixed cell for the elastic constants, 9 runs (20 atoms, 40 k-points): from 19 s (4 steps) to 42 s (5 steps) on 16 vCPUs, summing to 4.6 min."]}}